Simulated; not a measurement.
{"formula": "Sc3Au11", "space_group": "Immm", "property": "Mössbauer parameters", "of": {"nucleus": "197Au"}, "method": {"name": "r²SCAN", "program": "dft", "known_error": "Those of linear gold(I) were 11 to 38% too small, and those of square-planar gold(III) up to 1.9 mm/s off, most of all where the measured one is near zero."}, "notes": ["Spin–orbit coupling is left out, which can move the gradients at and beside Au. In our tests it moved some heavy elements' by next to nothing, and Bi's in Bi₂Se₃ by over half.", "The line was fitted to shifts from −1.47 to +2.45 mm/s, so one outside that range may be further off."], "caution": "The crystal's structure or ground state is in some doubt; see the notes after the results.", "values": {"sites": {"Au1": {"isomer_shift_mm_per_s": null, "quadrupole_splitting_mm_per_s": -1.59, "Vzz_1e21_V_per_m2": -14.1, "asymmetry": 0.63, "Vzz_axis": "along b"}, "Au2": {"isomer_shift_mm_per_s": null, "quadrupole_splitting_mm_per_s": 0.51, "Vzz_1e21_V_per_m2": 4.77, "asymmetry": 0.27, "Vzz_axis": "along a"}, "Au3": {"isomer_shift_mm_per_s": null, "quadrupole_splitting_mm_per_s": -1.24, "Vzz_1e21_V_per_m2": -11.7, "asymmetry": 0.11, "Vzz_axis": "towards a neighbouring Au"}, "Au4": {"isomer_shift_mm_per_s": null, "quadrupole_splitting_mm_per_s": 3.28, "Vzz_1e21_V_per_m2": 30.2, "asymmetry": 0.37, "Vzz_axis": "along a"}}}, "structure": {"cell": {"a": 3.54, "b": 11.767, "c": 12.763}, "sites": [["Sc", "2a", 0, 0, 0], ["Sc", "4i", 0, 0, 0.2936], ["Au", "2d", 0.5, 0, 0.5], ["Au", "4h", 0, 0.1841, 0.5], ["Au", "8l", 0, 0.313, 0.1699], ["Au", "8l", 0, 0.3808, 0.3735]], "relaxed_in": "r²SCAN", "starting_structure": "a guess, made by putting other elements into a known structure and scaling its cell"}, "ground_state": {"method": "r²SCAN", "program": "dft", "energy_above_hull_meV_per_atom": 177, "magnetic_order": "none"}, "notes_on_the_results": {"notes": ["The parameters are for atoms at rest. Velocities are for the γ ray of 77.3 keV. The splitting has the sign of eQVzz, for the ground level's tabulated quadrupole moment Q of +547 mb (Stone, IAEA, INDC(NDS)-0833, 2021). A site's number counts its element's sites in the structure's order.", "At Au1 the isomer shift comes out as +1.19 mm/s.", "At Au2 the isomer shift comes out as +0.36 mm/s.", "At Au3 the isomer shift comes out as +2.72 mm/s.", "At Au4 the isomer shift comes out as +4.01 mm/s.", "By Löwdin's projections in the DFT code, Au1's d orbitals hold 9.74 electrons, and dxy + dx²−y² − (dxz + dyz)/2 − dz² is −0.01, with z along the axis of Vzz; Au3's d orbitals hold 9.70 electrons, and dxy + dx²−y² − (dxz + dyz)/2 − dz² is 0.00, with z along the axis of Vzz; Au4's d orbitals hold 9.67 electrons, and dxy + dx²−y² − (dxz + dyz)/2 − dz² is −0.01, with z along the axis of Vzz. These counts move charge from anions to cations, so they compare only between sites with like neighbours, and to about 0.03 electron. A positive imbalance makes Vzz more positive, but uneven p orbitals, which aren't counted, often outweigh it.", "The isomer shift is against a source in Pt, from the density at the nucleus by a straight line that is fitted to the measured shifts of 12 sites. It misses those by nearly a fifth of their range, so the shift isn't given as a value.", "The remaining notes are on the crystal's structure and ground state.", "The crystal's relaxation moved far from the starting structure."]}, "run_times": {"this_property": ["r²SCAN single point with electric field gradients (14 atoms, 768 k-points): 2.0 min on 4 vCPUs (Intel Xeon).", "r²SCAN single point with electric field gradients on a coarser k-mesh as a check (14 atoms, 375 k-points): 71 s on 4 vCPUs (Intel Xeon).", "r²SCAN single point (14 atoms, 375 k-points): 31 s on 16 vCPUs (Intel Xeon).", "Together these used 21 vCPU-minutes."]}}